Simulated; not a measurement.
{"formula": "Cs2Hg3Ge2S8", "space_group": "P-1", "property": "electric field gradients and quadrupole couplings", "method": {"name": "r²SCAN+rVV10", "program": "dft", "known_error": "These runs use's own PAW data, which differ from the ground state's."}, "notes": ["The gradients are for atoms at rest. Vzz is the tensor's principal value of largest size. A coupling is the size of eQVzz/h, for the isotope's tabulated quadrupole moment Q (Stone, IAEA, INDC(NDS)-0833, 2021). A site's number counts its element's sites in the structure's order.", "Spin–orbit coupling is left out, which can move the gradients at and beside Hg. In our tests it moved some heavy elements' by next to nothing, and Bi's in Bi₂Se₃ by over half.", "The remaining notes are on the crystal's structure and ground state.", "The gap in r²SCAN+rVV10 is typically 20 to 30% too narrow, by our tests."], "values": {"sites": {"Cs": {"Vzz_1e21_V_per_m2": -3.8, "asymmetry": 0.79, "isotope": "133Cs", "quadrupole_coupling_size_MHz": 0.315, "highest_NQR_line_MHz": 0.063}, "Hg1": {"Vzz_1e21_V_per_m2": -71.6, "asymmetry": 0.14, "Vzz_axis": "along b (towards a neighbouring S)", "isotope": "201Hg", "quadrupole_coupling_size_MHz": 670, "highest_NQR_line_MHz": 336}, "Hg2": {"Vzz_1e21_V_per_m2": 44.7, "asymmetry": 0.71, "Vzz_axis": "at 85° to its shortest bond (to S)", "isotope": "201Hg", "quadrupole_coupling_size_MHz": 418, "highest_NQR_line_MHz": 226}, "Ge": {"Vzz_1e21_V_per_m2": 2.15, "asymmetry": 0.53, "isotope": "73Ge", "quadrupole_coupling_size_MHz": 10.2, "highest_NQR_line_MHz": 1.66}, "S1": {"Vzz_1e21_V_per_m2": -17.1, "asymmetry": 0.45, "isotope": "33S", "quadrupole_coupling_size_MHz": 28.7, "highest_NQR_line_MHz": 14.8}, "S2": {"Vzz_1e21_V_per_m2": -15.7, "asymmetry": 0.6, "isotope": "33S", "quadrupole_coupling_size_MHz": 26.3, "highest_NQR_line_MHz": 14.0}, "S3": {"Vzz_1e21_V_per_m2": 12.2, "asymmetry": 0.52, "isotope": "33S", "quadrupole_coupling_size_MHz": 20.4, "highest_NQR_line_MHz": 10.7}, "S4": {"Vzz_1e21_V_per_m2": -15.7, "asymmetry": 0.58, "isotope": "33S", "quadrupole_coupling_size_MHz": 26.3, "highest_NQR_line_MHz": 13.9}}}, "structure": {"cell": {"a": 6.601, "b": 7.812, "c": 9.03, "alpha": 107.9, "beta": 91.8, "gamma": 108.33}, "sites": [["Cs", "2i", 0.3938, 0.5414, 0.7546], ["Hg", "1a", 0, 0, 0], ["Hg", "2i", 0.1929, 0.9265, 0.6171], ["Ge", "2i", 0.2335, 0.8355, 0.2357], ["S", "2i", -0.0007, 0.7037, 0.0122], ["S", "2i", 0.1663, 0.647, 0.3815], ["S", "2i", 0.2159, 0.1187, 0.3722], ["S", "2i", 0.4487, 0.1372, 0.8488]], "relaxed_in": "r²SCAN+rVV10", "starting_structure": "a calculated one from the Materials Cloud three-dimensional crystals database, as copied in the data set Massive Atomic Diversity"}, "ground_state": {"method": "r²SCAN+rVV10", "program": "dft", "energy_above_hull_meV_per_atom": 0, "magnetic_order": "none"}, "notes_on_the_results": {"notes": ["We haven't compared a gradient at Hg1 and Hg2 with measurement, so the known error doesn't cover it."]}, "run_times": {"this_property": ["r²SCAN+rVV10 single point with electric field gradients (15 atoms, 100 k-points): 56 s on 4 vCPUs (Intel Xeon)."]}}